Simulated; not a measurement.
{"formula": "CuGaCr4Se8", "space_group": "F-43m", "property": "dielectric response", "method": {"name": "PBEsol+U (U = 2.8 eV on Cr) perturbation theory, at 0 K", "program": "dft", "known_error": "In our tests of PBEsol on magnetic insulators, nearly all with a U, the electronic permittivity was typically 17% above the measured one (17 crystals, whose mean errors ran from 5 to 40%), and the static one typically 15% off, mostly too high, and at worst by about 43% (19, many measured at room temperature)."}, "notes": ["HSE06, or a U, can also open a gap in a crystal that is really a metal, and an insulator's response then doesn't apply to it.", "The remaining notes are on the crystal's structure and ground state.", "r²SCAN can give a metal moments that are too large, or that the real one lacks, and can choose the wrong order."], "caution": "Some of these results are doubtful; see the notes after them.", "values": {"static_permittivity": null, "electronic_permittivity": null, "ionic_permittivity": null, "refractive_index": null, "principal_refractive_indices": null, "birefringence": null, "reflectance_below_the_gap": null, "electronic_polarisability_Å3_per_formula_unit": null, "static_permittivity_tensor": null, "electronic_permittivity_tensor": null, "born_charges_e": null, "infrared_active_frequencies_cm-1": null, "permittivity_that_each_adds": null, "other_optical_frequencies_cm-1": null, "highest_polar_longitudinal_frequency_cm-1": null}, "structure": {"cell": {"a": 10.495}, "sites": [["Cu", "4a", 0, 0, 0], ["Ga", "4c", 0.25, 0.25, 0.25], ["Cr", "16e", 0.629, 0.629, 0.629], ["Se", "16e", 0.3839, 0.3839, 0.3839], ["Se", "16e", 0.8672, 0.8672, 0.8672]], "relaxed_in": "r²SCAN", "starting_structure": "a calculated one from the Materials Project"}, "ground_state": {"method": "r²SCAN", "program": "dft", "energy_above_hull_meV_per_atom": 0, "magnetic_order": "ferromagnetic", "kind_of_order_is_decided_in_this_method": false}, "notes_on_the_results": {"notes": ["No permittivity is given. In r²SCAN the gap is under 0.3 eV, so the crystal was relaxed again in PBEsol+U, with a U of 2.8 eV on Cr. These results are for that crystal, and the structure that is given is the one from which it began. The new cell is 1.1% smaller. In PBEsol+U the crystal has no gap, so it screens a steady field completely.", "The crystal has no gap in r²SCAN, and a separate run found one of 0.33 eV in HSE06.", "The remaining notes are on the crystal's structure and ground state.", "The magnetic order is undecided, since the lowest states are too close to rank with confidence.", "The gap depends on the order: in r²SCAN and on the same k-points, another state, with opposed spins and no net moment, has a gap of 0.59 eV.", "The ground state's bands, in r²SCAN, touch or overlap only slightly, and that functional can close a real gap."]}, "run_times": {"this_property": ["r²SCAN+U single point, 12 runs (14 atoms, spin-polarised): from 11 s (16 k-points, light settings) to 58 s (3×3×3 k-mesh) on 4 vCPUs (Intel Xeon), summing to 5.7 min.", "r²SCAN+U single point (14 atoms, 7×7×7 k-mesh, spin-polarised): 9 s on 16 vCPUs (AMD EPYC).", "r²SCAN+U search for the lowest filling of the orbitals, 2 runs (14 atoms, 2×2×2 k-mesh, spin-polarised, light settings): 18 to 27 s each on 4 vCPUs (Intel Xeon).", "r²SCAN+U relaxation (14 atoms, 5×5×5 k-mesh, spin-polarised, 5 steps): 10 s on 16 vCPUs (AMD EPYC).", "PBEsol+U single point, 13 runs (14 atoms, spin-polarised): from 12 s (3×3×3 k-mesh) to 80 s (7×7×7 k-mesh) on 4 vCPUs (Intel Xeon), summing to 5.3 min.", "PBEsol+U search for the lowest filling of the orbitals, 2 runs (14 atoms, 2×2×2 k-mesh, spin-polarised, light settings): 7 to 15 s each on 4 vCPUs (Intel Xeon).", "PBEsol+U relaxation (14 atoms, 5×5×5 k-mesh, spin-polarised, 5 steps): 14 s on 16 vCPUs (Intel Xeon).", "PBEsol+U single point with band energies, 2 runs (14 atoms, 7×7×7 k-mesh, spin-polarised): 19 s (bands at 108 k-points) and 22 s (bands at 47 k-points) on 16 vCPUs.", "PBEsol+U single point with band energies, 2 runs (14 atoms, 7×7×7 k-mesh, spin-polarised): 37 s (bands at 2 k-points) and 67 s (bands at 12 k-points) on 4 vCPUs (Intel Xeon).", "Together these used 75 vCPU-minutes."]}}